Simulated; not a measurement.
{"formula": "CaSi2B2O8", "space_group": "Pnma", "property": "the electronic and static permittivities, Born charges and optical vibrations at Γ", "method": {"name": "the dielectric response, starting from the crystal as relaxed in RPBE", "program": "our DFT code", "run_in": "RPBE", "as_run": ["Our DFT code calculated the response to a field and the vibrations at Γ by perturbation theory in RPBE, for the relaxed crystal."], "by_quantity": ["birefringence: RPBE, of the electrons alone, at long wavelengths; in size", "refractive index: RPBE, of the electrons alone, at long wavelengths"], "in_general": "Perturbation theory gives the electronic permittivity and, except in most magnets, the Born charges. Where it can't take the ground state's functional, another stands in. Harmonic vibrations give the ions' part. Against measurements, r²SCAN's electronic permittivity was typically 5% off (HSE06's 2%), at worst 31% high or 66% low, and the top frequency 3%. Across 120 crystals, r²SCAN's static permittivity was typically 4% off below 20, and 21% above. Our DFT code gives the electrons' response and force constants. A repeat uses VASP. Our own scripts take slopes where runs give only forces or Berry phases, impose symmetry and sum rules, find the modes, and apply Gonze and Lee's formulas."}, "notes": ["Our DFT code calculated the response to a field and the vibrations at Γ by perturbation theory in RPBE, for the relaxed crystal."], "structure": {"cell": {"a": 8.254, "b": 7.879, "c": 8.945}, "sites": [["Ca", "4c", 0.1087, 0.25, 0.0761], ["Si", "8d", 0.0573, 0.0556, 0.6915], ["B", "8d", 0.237, 0.0795, 0.4167], ["O", "4c", 0.3099, 0.25, 0.4246], ["O", "4c", 0.492, 0.25, 0.833], ["O", "8d", 0.0969, 0.0761, 0.313], ["O", "8d", 0.131, 0.0399, 0.8626], ["O", "8d", 0.193, 0.0036, 0.5653]], "relaxed_in": "RPBE", "starting_structure": "a measured one from the Crystallography Open Database"}, "values": {"electronic_permittivity": 2.78, "static_permittivity": 8.3, "refractive_index": 1.666, "birefringence": 0.007, "lowest_optical_vibration_at_Γ_in_cm⁻¹": 97, "highest_vibration_at_Γ_without_the_longitudinal_shift_in_cm⁻¹": 1111, "highest_vibration_at_Γ_with_the_longitudinal_shift_in_cm⁻¹": 1152}, "notes_on_the_results": {"notes": ["Electronic permittivity ε∞, with the ions held: 2.76 along a, 2.78 along b and 2.79 along c, with a mean of 2.78. Well below the gap and above the vibrations, the mean gives a refractive index of 1.666, and the birefringence is 0.007.", "Born charges in e, as means over directions, with their range over an element's sites: Ca +2.55, Si +3.22, B +2.54, O −1.77 to −1.71.", "Static permittivity, with the ions free and the cell held: 8.05 along a, 9.10 along b and 7.90 along c, with a mean of 8.35. Of the 5.57 that the ions add to the mean, 1.08 comes from the vibration at 151 cm⁻¹ (kinetic energy 75% Ca and 16% O), 0.78 from that at 171 cm⁻¹ (75% Ca and 19% O) and 0.53 from that at 181 cm⁻¹ (72% Ca and 24% O). The lowest vibration that adds 0.1 or more is at 97 cm⁻¹ (70% O and 15% Si), and adds 0.32. The polar vibrations' mean frequency, weighted by what each adds and taken over inverse squares, is 183 cm⁻¹.", "Optical vibrations at Γ, without the longitudinal shift, run from 97 to 1111 cm⁻¹, and number 153. The lowest one's kinetic energy is 70% O and 15% Si, and the highest one's 50% O and 41% B. With the field that a long polar wave brings, the highest frequency in any direction is 1152 cm⁻¹, and that vibration's kinetic energy is 59% O, 22% Si and 19% B."]}, "run_times": {"this_calculation": ["Our DFT code, RPBE DFPT Γ-point phonons, permittivity and Born charges with their ground state (52 atoms, 3×3×3 k-mesh, further k-points of its own for the field's response): 1.9 min on 16 vCPUs (AMD EPYC)."]}}